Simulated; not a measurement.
{"formula": "Zn3Sb2", "space_group": "P-42_1m", "property": "Bader charges", "method": {"name": "r²SCAN, with Bader's analysis of the density", "program": "our DFT code", "known_error": "In our tests on over 100 crystals, our DFT code's and VASP's mean charges of an element differed by 0.01 e in the median, and by about 0.3 e at most, in perchlorates, where our DFT code's match a calculation with all the electrons."}, "notes": ["Sites are numbered by element in the order of the structure's list, and are given only where an element's atoms differ by 0.05 e or more.", "A Bader charge is not an oxidation state: in a salt it's usually smaller, and in an alloy it also counts how the atoms share the space.", "Our own script averages the atoms' charges, and gives any maximum of the density on a bond between two like atoms of a non-metal or metalloid to those atoms.", "Electrons between the atoms, as in an electride, count as an atom's unless the density has a maximum there.", "The values leave out spin–orbit coupling."], "caution": "The crystal's structure or ground state is in some doubt; see the notes after the results.", "values": {"mean_charges_e": {"Zn": 0.34, "Sb": -0.51}, "charges_of_unlike_sites_e": {"Zn1": 0.39, "Zn2": 0.31}, "mean_basin_volumes_Å3": {"Zn": 16.8, "Sb": 33.1}}, "structure": {"cell": {"a": 7.021, "c": 4.727}, "sites": [["Zn", "2a", 0, 0, 0], ["Zn", "4e", 0.1341, 0.6341, 0.2406], ["Sb", "4e", 0.2604, 0.7604, 0.7292]], "relaxed_in": "r²SCAN", "starting_structure": "a calculated one from the Open Quantum Materials Database"}, "ground_state": {"method": "r²SCAN", "program": "our DFT code", "energy_above_hull_meV_per_atom": 10, "magnetic_order": "none"}, "notes_on_the_results": {"notes": ["The remaining notes are on the crystal's structure and ground state.", "Another structure of this formula, one from OQMD in space group C2/m, lies 6 meV per atom below the crystal."]}, "run_times": {"this_property": ["Our DFT code, r²SCAN single point with Bader charges (10 atoms, 350 k-points): 42 s on 4 vCPUs (AMD EPYC)."]}}